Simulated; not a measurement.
{"formula": "CaLa4Si3O13", "space_group": "P6_3", "property": "Raman spectrum", "method": {"name": "harmonic modes at Γ, from force constants, Born charges and Raman tensors by perturbation theory in r²SCAN, with Placzek's formula for a powder's areas at 532 nm and 300 K, off resonance", "program": "The DFT code, with our own scripts for the modes, their symmetries and their areas", "known_error": "In our tests on 40 insulators, half of 110 measured Raman lines were met within 1.4%, and nine in ten within 7%; the line of largest area was the one that is measured strongest in 8 of 10 crystals (whose spectra we took from memory), and no efficiency was set against a measured one."}, "notes": ["Strongest means of largest area. Widths aren't calculated, and a narrow line may stand taller.", "Only a few kinds of bond are examined in naming a mode's motion, so it may also stretch others.", "Polar modes are given at their transverse frequencies, with only the Raman area that is scattered within about 15 cm⁻¹ of those. Their longitudinal and oblique waves scatter at other frequencies, and are left out of the lines, the total and the shares.", "Stability away from Γ wasn't calculated.", "The remaining notes are on the crystal's structure and ground state.", "The gap in r²SCAN is typically 20 to 30% too narrow, by our tests."], "caution": "Some of these results are doubtful; see the notes after them.", "structure": {"cell": {"a": 9.653, "c": 7.143}, "sites": [["Ca", "2b", "1/3", "2/3", 0.0074], ["La", "2b", "1/3", "2/3", 0.5063], ["La", "6c", 0.0141, 0.769, 0.2539], ["Si", "6c", 0.0301, 0.6268, 0.7524], ["O", "2a", 0, 0, 0.212], ["O", "6c", 0.0713, 0.7541, 0.9237], ["O", "6c", 0.1023, 0.7379, 0.5648], ["O", "6c", 0.1285, 0.5314, 0.7724], ["O", "6c", 0.1619, 0.4906, 0.2421]], "relaxed_in": "r²SCAN", "starting_structure": "a calculated one from the Materials Project"}, "values": {"lines_allowed_by_symmetry": 61, "strongest_line_cm-1": 382, "strongest_line_percent_of_area": 15, "strongest_line_efficiency_1e-9_per_cm_per_sr": 43, "total_efficiency_1e-9_per_cm_per_sr": 280, "lines": [{"frequency_cm-1": 51, "symmetry": "E1", "area_percent_of_strongest": 12, "kinetic_energy_and_motion": "O 45%, La 33%, Ca 16%"}, {"frequency_cm-1": 70, "symmetry": "E2", "area_percent_of_strongest": 1, "kinetic_energy_and_motion": "La 70%, O 22%"}, {"frequency_cm-1": 98, "symmetry": "E1", "area_percent_of_strongest": 6, "kinetic_energy_and_motion": "La 78%"}, {"frequency_cm-1": 100, "symmetry": "A", "area_percent_of_strongest": 14, "kinetic_energy_and_motion": "La 71%, O 28%"}, {"frequency_cm-1": 101, "symmetry": "E2", "area_percent_of_strongest": 9, "kinetic_energy_and_motion": "La 90%"}, {"frequency_cm-1": 109, "symmetry": "E1", "area_percent_of_strongest": 2, "kinetic_energy_and_motion": "La 75%"}, {"frequency_cm-1": 112, "symmetry": "A", "area_percent_of_strongest": 5, "kinetic_energy_and_motion": "O 54%, La 43%"}, {"frequency_cm-1": 114, "symmetry": "E2", "area_percent_of_strongest": 1, "kinetic_energy_and_motion": "La 66%, O 19%"}, {"frequency_cm-1": 123, "symmetry": "A", "area_percent_of_strongest": 3, "kinetic_energy_and_motion": "La 86%"}, {"frequency_cm-1": 128, "symmetry": "E2", "area_percent_of_strongest": "<1", "kinetic_energy_and_motion": "La 64%, Ca 17%, O 15%"}, {"frequency_cm-1": 148, "symmetry": "E1", "area_percent_of_strongest": 5, "kinetic_energy_and_motion": "La 72%, O 24%"}, {"frequency_cm-1": 166, "symmetry": "E1", "area_percent_of_strongest": 9, "kinetic_energy_and_motion": "O 49%, La 32%"}, {"frequency_cm-1": 167, "symmetry": "E2", "area_percent_of_strongest": 4, "kinetic_energy_and_motion": "O 48%, La 30%"}, {"frequency_cm-1": 167, "symmetry": "A", "area_percent_of_strongest": 27, "kinetic_energy_and_motion": "O 53%, La 44%"}, {"frequency_cm-1": 181, "symmetry": "A", "area_percent_of_strongest": 23, "kinetic_energy_and_motion": "O 80%"}, {"frequency_cm-1": 191, "symmetry": "E1", "area_percent_of_strongest": 2, "kinetic_energy_and_motion": "O 60%, La 17%; stretches La–O"}, {"frequency_cm-1": 195, "symmetry": "E2", "area_percent_of_strongest": 8, "kinetic_energy_and_motion": "O 51%, La 36%"}, {"frequency_cm-1": 202, "symmetry": "A", "area_percent_of_strongest": 4, "kinetic_energy_and_motion": "O 63%, La 27%"}, {"frequency_cm-1": 208, "symmetry": "A", "area_percent_of_strongest": 7, "kinetic_energy_and_motion": "O 65%, Si 18%, La 17%; shifts SiO₄ groups"}, {"frequency_cm-1": 208, "symmetry": "E2", "area_percent_of_strongest": 19, "kinetic_energy_and_motion": "O 85%; turns SiO₄ groups"}, {"frequency_cm-1": 211, "symmetry": "E1", "area_percent_of_strongest": 15, "kinetic_energy_and_motion": "O 66%, Si 18%; shifts SiO₄ groups"}, {"frequency_cm-1": 211, "symmetry": "E2", "area_percent_of_strongest": 7, "kinetic_energy_and_motion": "O 48%, Ca 27%"}, {"frequency_cm-1": 224, "symmetry": "E2", "area_percent_of_strongest": 2, "kinetic_energy_and_motion": "O 77%"}, {"frequency_cm-1": 231, "symmetry": "A", "area_percent_of_strongest": 8, "kinetic_energy_and_motion": "O 59%, Si 23%; shifts SiO₄ groups"}, {"frequency_cm-1": 236, "symmetry": "E1", "area_percent_of_strongest": 1, "kinetic_energy_and_motion": "O 81%; stretches La–O"}, {"frequency_cm-1": 252, "symmetry": "E2", "area_percent_of_strongest": 7, "kinetic_energy_and_motion": "O 62%, Si 19%; shifts SiO₄ groups"}, {"frequency_cm-1": 254, "symmetry": "E1", "area_percent_of_strongest": 2, "kinetic_energy_and_motion": "O 56%, Ca 29%"}, {"frequency_cm-1": 255, "symmetry": "A", "area_percent_of_strongest": 11, "kinetic_energy_and_motion": "O 67%, La 16%"}, {"frequency_cm-1": 269, "symmetry": "E2", "area_percent_of_strongest": "<1", "kinetic_energy_and_motion": "O 87%; turns SiO₄ groups"}, {"frequency_cm-1": 273, "symmetry": "A", "area_percent_of_strongest": 3, "kinetic_energy_and_motion": "O 58%, Ca 30%; stretches La–O"}, {"frequency_cm-1": 279, "symmetry": "E1", "area_percent_of_strongest": 75, "kinetic_energy_and_motion": "O 90%; turns SiO₄ groups"}, {"frequency_cm-1": 293, "symmetry": "A", "area_percent_of_strongest": 8, "kinetic_energy_and_motion": "O 58%, Ca 38%"}, {"frequency_cm-1": 368, "symmetry": "E1", "area_percent_of_strongest": 22, "kinetic_energy_and_motion": "O 98%; bends SiO₄ groups"}, {"frequency_cm-1": 369, "symmetry": "E2", "area_percent_of_strongest": 48, "kinetic_energy_and_motion": "O 98%; bends SiO₄ groups"}, {"frequency_cm-1": 382, "symmetry": "E2", "area_percent_of_strongest": 100, "kinetic_energy_and_motion": "O 93%; stretches La–O"}, {"frequency_cm-1": 391, "symmetry": "E1", "area_percent_of_strongest": 2, "kinetic_energy_and_motion": "O 95%; bends SiO₄ groups"}, {"frequency_cm-1": 399, "symmetry": "A", "area_percent_of_strongest": 16, "kinetic_energy_and_motion": "O 95%; bends SiO₄ groups"}, {"frequency_cm-1": 409, "symmetry": "E2", "area_percent_of_strongest": "<1", "kinetic_energy_and_motion": "O 94%; bends SiO₄ groups"}, {"frequency_cm-1": 441, "symmetry": "A", "area_percent_of_strongest": 7, "kinetic_energy_and_motion": "O 95%; bends SiO₄ groups"}, {"frequency_cm-1": 445, "symmetry": "E1", "area_percent_of_strongest": 2, "kinetic_energy_and_motion": "O 86%; bends SiO₄ groups"}, {"frequency_cm-1": 478, "symmetry": "E2", "area_percent_of_strongest": 1, "kinetic_energy_and_motion": "O 74%, Si 25%; bends SiO₄ groups"}, {"frequency_cm-1": 480, "symmetry": "A", "area_percent_of_strongest": 1, "kinetic_energy_and_motion": "O 73%, Si 27%; bends SiO₄ groups"}, {"frequency_cm-1": 501, "symmetry": "E1", "area_percent_of_strongest": 1, "kinetic_energy_and_motion": "O 77%, Si 21%; bends SiO₄ groups"}, {"frequency_cm-1": 508, "symmetry": "E2", "area_percent_of_strongest": 2, "kinetic_energy_and_motion": "O 70%, Si 28%; bends SiO₄ groups"}, {"frequency_cm-1": 513, "symmetry": "E1", "area_percent_of_strongest": 3, "kinetic_energy_and_motion": "O 77%, Si 22%; bends SiO₄ groups"}, {"frequency_cm-1": 519, "symmetry": "A", "area_percent_of_strongest": 14, "kinetic_energy_and_motion": "O 77%, Si 22%; bends SiO₄ groups"}, {"frequency_cm-1": 531, "symmetry": "E1", "area_percent_of_strongest": "<1", "kinetic_energy_and_motion": "O 77%, Si 22%; bends SiO₄ groups"}, {"frequency_cm-1": 541, "symmetry": "A", "area_percent_of_strongest": "<1", "kinetic_energy_and_motion": "O 73%, Si 25%; bends SiO₄ groups"}, {"frequency_cm-1": 563, "symmetry": "E2", "area_percent_of_strongest": 2, "kinetic_energy_and_motion": "O 82%, Si 17%; bends SiO₄ groups"}, {"frequency_cm-1": 852, "symmetry": "A", "area_percent_of_strongest": 54, "kinetic_energy_and_motion": "O 97%; stretches Si–O symmetrically"}, {"frequency_cm-1": 853, "symmetry": "E1", "area_percent_of_strongest": 21, "kinetic_energy_and_motion": "O 99%; stretches Si–O symmetrically"}, {"frequency_cm-1": 859, "symmetry": "E2", "area_percent_of_strongest": "<1", "kinetic_energy_and_motion": "O 99%; stretches Si–O symmetrically"}, {"frequency_cm-1": 863, "symmetry": "A", "area_percent_of_strongest": 2, "kinetic_energy_and_motion": "O 62%, Si 38%; stretches Si–O antisymmetrically"}, {"frequency_cm-1": 869, "symmetry": "E1", "area_percent_of_strongest": 10, "kinetic_energy_and_motion": "O 58%, Si 42%; stretches Si–O antisymmetrically"}, {"frequency_cm-1": 872, "symmetry": "E2", "area_percent_of_strongest": 4, "kinetic_energy_and_motion": "O 59%, Si 41%; stretches Si–O antisymmetrically"}, {"frequency_cm-1": 913, "symmetry": "E2", "area_percent_of_strongest": 4, "kinetic_energy_and_motion": "O 56%, Si 44%; stretches Si–O antisymmetrically"}, {"frequency_cm-1": 923, "symmetry": "E1", "area_percent_of_strongest": 1, "kinetic_energy_and_motion": "O 56%, Si 44%; stretches Si–O antisymmetrically"}, {"frequency_cm-1": 929, "symmetry": "A", "area_percent_of_strongest": 21, "kinetic_energy_and_motion": "O 56%, Si 44%; stretches Si–O antisymmetrically"}, {"frequency_cm-1": 940, "symmetry": "E2", "area_percent_of_strongest": 4, "kinetic_energy_and_motion": "O 55%, Si 45%; stretches Si–O antisymmetrically"}, {"frequency_cm-1": 958, "symmetry": "E1", "area_percent_of_strongest": "<1", "kinetic_energy_and_motion": "O 55%, Si 45%; stretches Si–O antisymmetrically"}, {"frequency_cm-1": 963, "symmetry": "A", "area_percent_of_strongest": 1, "kinetic_energy_and_motion": "O 57%, Si 43%; stretches Si–O antisymmetrically"}], "optical_modes_by_where_symmetry_allows_them": {"Raman": "21E2", "Raman and infrared": "20A + 20E1", "neither Raman nor infrared": "21B"}, "mean_electronic_permittivity": 3.54}, "ground_state": {"method": "r²SCAN", "program": "dft", "energy_above_hull_meV_per_atom": 0, "magnetic_order": "none"}, "notes_on_the_results": {"notes": ["The line at 279 cm⁻¹ is 75% as strong as the strongest, so the calculation's error could make them change places.", "For the three strongest lines, the sites with at least 15% of the kinetic energy are: O1 (51%) in the E2 line at 382 cm⁻¹; O3 (32%), O2 (30%) and O5 (18%) in the E1 line at 279 cm⁻¹; O2 (33%), O4 (32%) and O5 (19%) in the A line at 852 cm⁻¹. An element's sites are numbered in the structure's order."]}, "run_times": {"this_property": ["r²SCAN DFPT Γ-point phonons, permittivity and Born charges with their ground state (42 atoms, 36 k-points, further k-points of its own for the field's response): 3.3 min on 16 vCPUs (AMD EPYC).", "r²SCAN DFPT Raman tensors and χ⁽²⁾ with their ground state (42 atoms, 12 k-points, further k-points of its own for the field's response): 3.2 min on 16 vCPUs (Intel Xeon).", "Together these used 1.8 vCPU-hours."]}}